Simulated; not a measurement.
{"series": "Wet etching by HBr, with 3 further water molecules: Zn(OH)(H₂O)₂ bound to a chalcogen", "what_changes": "the group that leaves", "about": "These values are gathered from the members' own records, and the series may have further members that aren't given here. A pair of members is compared in the methods that have both. The methods disagree on it if two put it in opposite orders, each by more than any stated margin, and it's otherwise too close to tell if one is within that margin. Signs are counted likewise. A percentage is null where the mean size is within the margin. Agreement between methods doesn't show that they're right.", "quantities": [{"quantity": "the free-energy barrier at 25 °C, in kJ/mol, as the largest rise from the separate reactants, their complex or an intermediate", "methods_and_checks": ["Each cluster is a free molecule, whose name gives the bond that breaks after a dash, or as atoms 1 and 2 of its SMILES, and one step's rate isn't a film's etch rate. The functionals' values are def2-TZVPD single points by PySCF 2.15.1, in SMD water unless another continuum is named, on B3LYP-D4's structures, which a learned potential proposed, and with B3LYP-D4's vibrations. Any CCSD(T) is Psi4 1.11's DLPNO, with MP2's correction to the basis limit and ωB97M-V's solvation. The separate reactants are the cluster alone, and the etchant with its waters, each at 1 mol/L but for water, which is pure. Every method's barrier is along the path whose top is the lowest found by ωB97M-V, though it may start from a minimum beside that path, and every method's highest free energy is on that same path, which needn't be the lowest by the other methods. These calculations missed their check against measurements. ωB97M-V's barriers are 13 kJ/mol (17%) off on average for molecules in water, and order 49 of 53 clearly different pairs rightly, but its differences are about as far off as the measured ones are large. Against films' etch rates it's 27 kJ/mol (30%) off for Si, Ge and their compounds, and 44 (54%) too low for metals' oxides. It orders only 24 of 35 clear pairs of films rightly, and wrongly makes nitride faster than silica in dilute HF, and Ge slower than Si in H₂O₂.", "A metal starts with at most four neighbours here, fewer than it has in many solids, and so may react far more easily than its film. Its levels include its uptake of water, which is taken to be fast, so they aren't like for like with a nonmetal's. It can take up only the case's own few waters, which it shares with any second metal, so it may still have too few.", "The etchant's parts start together, and the cost of bringing them together from a dilute bath is left out."], "members": [{"member": "Zn(OH)(H₂O)₂–SH", "note": "Direct. Its zero leaves out the coming together of Br⁻ and H₃O⁺ from a dilute bath, whose free energy is +25 kJ/mol by ωB97M-V at 1 mol/L, from three waters round each.", "ωB97M-V": 58.9, "PBE0-D3(BJ)": 69.6, "r²SCAN-D4": 62.9, "LC-ωPBE-D3(BJ)": 67.8, "ωB97M-V in C-PCM": 53.4}, {"member": "Zn(OH)(H₂O)₂–SeH", "note": "Binding first. Its zero leaves out the coming together of Br⁻ and H₃O⁺ from a dilute bath, whose free energy is +25 kJ/mol by ωB97M-V at 1 mol/L, from three waters round each.", "ωB97M-V": 48.3, "PBE0-D3(BJ)": 60.6, "r²SCAN-D4": 52.9, "LC-ωPBE-D3(BJ)": 56.6, "ωB97M-V in C-PCM": 46.3}, {"member": "Zn(OH)(H₂O)₂–TeH", "note": "Binding first. Its zero leaves out the coming together of Br⁻ and H₃O⁺ from a dilute bath, whose free energy is +25 kJ/mol by ωB97M-V at 1 mol/L, from three waters round each.", "ωB97M-V": 44.1, "PBE0-D3(BJ)": 55.1, "r²SCAN-D4": 49.4, "LC-ωPBE-D3(BJ)": 50.4, "ωB97M-V in C-PCM": 44.2}], "agreement": {"margin": 4.0, "all methods": {"on_each_member's_sign": {"agree": 3, "disagree": 0}, "on_each_pair's_order": {"agree": 2, "disagree": 0, "too_close_to_tell": 1}}, "PBE0-D3(BJ) against ωB97M-V": {"on_each_member's_sign": {"agree": 3, "disagree": 0}, "on_each_pair's_order": {"agree": 3, "disagree": 0}, "mean_difference": 11.3, "mean_absolute_difference_as_percent_of_the_mean_size": 22.5, "mean_absolute_difference_in_changes_between_members_as_percent_of_their_mean_size": 10.8}, "r²SCAN-D4 against ωB97M-V": {"on_each_member's_sign": {"agree": 3, "disagree": 0}, "on_each_pair's_order": {"agree": 2, "disagree": 0, "too_close_to_tell": 1}, "mean_difference": 4.63, "mean_absolute_difference_as_percent_of_the_mean_size": 9.2, "mean_absolute_difference_in_changes_between_members_as_percent_of_their_mean_size": 8.8}, "LC-ωPBE-D3(BJ) against ωB97M-V": {"on_each_member's_sign": {"agree": 3, "disagree": 0}, "on_each_pair's_order": {"agree": 3, "disagree": 0}, "mean_difference": 7.83, "mean_absolute_difference_as_percent_of_the_mean_size": 15.5, "mean_absolute_difference_in_changes_between_members_as_percent_of_their_mean_size": 17.6}, "ωB97M-V in C-PCM against ωB97M-V": {"on_each_member's_sign": {"agree": 3, "disagree": 0}, "on_each_pair's_order": {"agree": 2, "disagree": 0, "too_close_to_tell": 1}, "mean_difference": -2.47, "mean_absolute_difference_as_percent_of_the_mean_size": 5.0, "mean_absolute_difference_in_changes_between_members_as_percent_of_their_mean_size": 37.8}}}, {"quantity": "the path's highest free energy above the separate reactants at 25 °C, in kJ/mol", "methods_and_checks": ["Each cluster is a free molecule, whose name gives the bond that breaks after a dash, or as atoms 1 and 2 of its SMILES, and one step's rate isn't a film's etch rate. The functionals' values are def2-TZVPD single points by PySCF 2.15.1, in SMD water unless another continuum is named, on B3LYP-D4's structures, which a learned potential proposed, and with B3LYP-D4's vibrations. Any CCSD(T) is Psi4 1.11's DLPNO, with MP2's correction to the basis limit and ωB97M-V's solvation. The separate reactants are the cluster alone, and the etchant with its waters, each at 1 mol/L but for water, which is pure. Every method's barrier is along the path whose top is the lowest found by ωB97M-V, though it may start from a minimum beside that path, and every method's highest free energy is on that same path, which needn't be the lowest by the other methods. These calculations missed their check against measurements. ωB97M-V's barriers are 13 kJ/mol (17%) off on average for molecules in water, and order 49 of 53 clearly different pairs rightly, but its differences are about as far off as the measured ones are large. Against films' etch rates it's 27 kJ/mol (30%) off for Si, Ge and their compounds, and 44 (54%) too low for metals' oxides. It orders only 24 of 35 clear pairs of films rightly, and wrongly makes nitride faster than silica in dilute HF, and Ge slower than Si in H₂O₂.", "A metal starts with at most four neighbours here, fewer than it has in many solids, and so may react far more easily than its film. Its levels include its uptake of water, which is taken to be fast, so they aren't like for like with a nonmetal's. It can take up only the case's own few waters, which it shares with any second metal, so it may still have too few.", "The etchant's parts start together, and the cost of bringing them together from a dilute bath is left out."], "members": [{"member": "Zn(OH)(H₂O)₂–SH", "ωB97M-V": -18.0, "PBE0-D3(BJ)": -10.1, "r²SCAN-D4": -11.7, "LC-ωPBE-D3(BJ)": -7.0, "ωB97M-V in C-PCM": -36.7}, {"member": "Zn(OH)(H₂O)₂–SeH", "ωB97M-V": -29.5, "PBE0-D3(BJ)": -18.9, "r²SCAN-D4": -21.3, "LC-ωPBE-D3(BJ)": -18.0, "ωB97M-V in C-PCM": -42.6}, {"member": "Zn(OH)(H₂O)₂–TeH", "ωB97M-V": -32.4, "PBE0-D3(BJ)": -23.4, "r²SCAN-D4": -22.9, "LC-ωPBE-D3(BJ)": -23.4, "ωB97M-V in C-PCM": -42.8}], "agreement": {"margin": 4.0, "all methods": {"on_each_member's_sign": {"agree": 3, "disagree": 0}, "on_each_pair's_order": {"agree": 2, "disagree": 0, "too_close_to_tell": 1}}, "PBE0-D3(BJ) against ωB97M-V": {"on_each_member's_sign": {"agree": 3, "disagree": 0}, "on_each_pair's_order": {"agree": 2, "disagree": 0, "too_close_to_tell": 1}, "mean_difference": 9.17, "mean_absolute_difference_as_percent_of_the_mean_size": 34.4, "mean_absolute_difference_in_changes_between_members_as_percent_of_their_mean_size": 18.8}, "r²SCAN-D4 against ωB97M-V": {"on_each_member's_sign": {"agree": 3, "disagree": 0}, "on_each_pair's_order": {"agree": 2, "disagree": 0, "too_close_to_tell": 1}, "mean_difference": 8.0, "mean_absolute_difference_as_percent_of_the_mean_size": 30.0, "mean_absolute_difference_in_changes_between_members_as_percent_of_their_mean_size": 22.2}, "LC-ωPBE-D3(BJ) against ωB97M-V": {"on_each_member's_sign": {"agree": 3, "disagree": 0}, "on_each_pair's_order": {"agree": 2, "disagree": 0, "too_close_to_tell": 1}, "mean_difference": 10.5, "mean_absolute_difference_as_percent_of_the_mean_size": 39.4, "mean_absolute_difference_in_changes_between_members_as_percent_of_their_mean_size": 17.4}, "ωB97M-V in C-PCM against ωB97M-V": {"on_each_member's_sign": {"agree": 3, "disagree": 0}, "on_each_pair's_order": {"agree": 2, "disagree": 0, "too_close_to_tell": 1}, "mean_difference": -14.1, "mean_absolute_difference_as_percent_of_the_mean_size": 52.8, "mean_absolute_difference_in_changes_between_members_as_percent_of_their_mean_size": 57.6}}}, {"quantity": "the free energy of the whole reaction with the neutral reagent, between separate molecules with no explicit water at 25 °C, in kJ/mol", "methods_and_checks": ["Each cluster is a free molecule, whose name gives the bond that breaks after a dash, or as atoms 1 and 2 of its SMILES, and one step's rate isn't a film's etch rate. The functionals' values are def2-TZVPD single points by PySCF 2.15.1, in SMD water unless another continuum is named, on B3LYP-D4's structures, which a learned potential proposed, and with B3LYP-D4's vibrations. Any CCSD(T) is Psi4 1.11's DLPNO, with MP2's correction to the basis limit and ωB97M-V's solvation. The separate reactants are the cluster alone, and the etchant with its waters, each at 1 mol/L but for water, which is pure.", "Against eight measured equilibria, ωB97M-V's net reactions are 28 kJ/mol (109%) too favourable for the four in which HF replaces a borate's OH, and 6 (47%) off on average for the rest."], "members": [{"member": "Zn(OH)(H₂O)₂–SH", "ωB97M-V": -71.1, "PBE0-D3(BJ)": -69.1, "r²SCAN-D4": -68.6, "LC-ωPBE-D3(BJ)": -69.6, "CCSD(T)": -69.6, "ωB97M-V in C-PCM": -70.4}, {"member": "Zn(OH)(H₂O)₂–SeH", "ωB97M-V": -57.0, "PBE0-D3(BJ)": -53.9, "r²SCAN-D4": -55.3, "LC-ωPBE-D3(BJ)": -54.2, "CCSD(T)": -55.0, "ωB97M-V in C-PCM": -53.6}, {"member": "Zn(OH)(H₂O)₂–TeH", "ωB97M-V": -50.1, "PBE0-D3(BJ)": -45.5, "r²SCAN-D4": -48.3, "LC-ωPBE-D3(BJ)": -46.8, "CCSD(T)": -47.7, "ωB97M-V in C-PCM": -44.5}], "agreement": {"margin": 4.0, "all methods": {"on_each_member's_sign": {"agree": 3, "disagree": 0}, "on_each_pair's_order": {"agree": 3, "disagree": 0}}, "PBE0-D3(BJ) against ωB97M-V": {"on_each_member's_sign": {"agree": 3, "disagree": 0}, "on_each_pair's_order": {"agree": 3, "disagree": 0}, "mean_difference": 3.23, "mean_absolute_difference_as_percent_of_the_mean_size": 5.4, "mean_absolute_difference_in_changes_between_members_as_percent_of_their_mean_size": 12.4}, "r²SCAN-D4 against ωB97M-V": {"on_each_member's_sign": {"agree": 3, "disagree": 0}, "on_each_pair's_order": {"agree": 3, "disagree": 0}, "mean_difference": 2.0, "mean_absolute_difference_as_percent_of_the_mean_size": 3.4, "mean_absolute_difference_in_changes_between_members_as_percent_of_their_mean_size": 3.8}, "LC-ωPBE-D3(BJ) against ωB97M-V": {"on_each_member's_sign": {"agree": 3, "disagree": 0}, "on_each_pair's_order": {"agree": 3, "disagree": 0}, "mean_difference": 2.53, "mean_absolute_difference_as_percent_of_the_mean_size": 4.3, "mean_absolute_difference_in_changes_between_members_as_percent_of_their_mean_size": 8.6}, "CCSD(T) against ωB97M-V": {"on_each_member's_sign": {"agree": 3, "disagree": 0}, "on_each_pair's_order": {"agree": 3, "disagree": 0}, "mean_difference": 1.97, "mean_absolute_difference_as_percent_of_the_mean_size": 3.3, "mean_absolute_difference_in_changes_between_members_as_percent_of_their_mean_size": 4.3}, "ωB97M-V in C-PCM against ωB97M-V": {"on_each_member's_sign": {"agree": 3, "disagree": 0}, "on_each_pair's_order": {"agree": 3, "disagree": 0}, "mean_difference": 3.23, "mean_absolute_difference_as_percent_of_the_mean_size": 5.4, "mean_absolute_difference_in_changes_between_members_as_percent_of_their_mean_size": 23.3}}}]}